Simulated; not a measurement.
{"formula": "CrS2", "space_group": "R-3m", "property": "band gap", "method": {"name": "HSE06, without phonons or spin–orbit coupling", "program": "dft", "known_error": "In our tests HSE06 left no gap in two magnets that are measured to have one of about 1 eV or more."}, "notes": ["The calculation keeps the crystal's symmetry, so it could miss a gap that needs orbitals or charges to order, or atoms to pair.", "The remaining notes are on the crystal's structure and ground state.", "Without a U, r²SCAN+rVV10 can turn an insulating sulfide or selenide with moments into a metal, as r²SCAN did GaV₄S₈ in our tests, though most such metals had no gap in HSE06 either.", "r²SCAN+rVV10 can give a metal moments that are too large, or that the real one lacks, and can choose the wrong order.", "r²SCAN's large moments on Cr made several metals' volumes over 5% too large in our tests."], "caution": "The crystal's structure or ground state is in some doubt; see the notes after the results.", "structure": {"cell": {"a": 3.512, "c": 15.203}, "sites": [["Cr", "3a", 0, 0, 0], ["S", "6c", 0, 0, 0.4134]], "relaxed_in": "r²SCAN+rVV10", "starting_structure": "a calculated one from the Materials Project"}, "values": {"band_gap_eV": 0.0}, "ground_state": {"method": "r²SCAN+rVV10", "program": "dft", "energy_above_hull_meV_per_atom": 150, "band_gap_eV": 0.0, "magnetic_order": "ferromagnetic"}, "notes_on_the_results": {"notes": ["It isn't counted as a half-metal in HSE06: the majority spin has a gap of 0.10 eV, but the Fermi level lies at or beyond its upper edge.", "The remaining notes are on the crystal's structure and ground state.", "The crystal's relaxation moved far from the starting structure.", "Another structure of this formula, one from the Materials Project in space group P-3m1, lies 30 meV per atom below the crystal."]}, "run_times": {"this_property": ["HSE06 single point with band energies, 2 runs (3 atoms, 320 k-points, bands at 7 k-points, spin-polarised): 20 s each on 16 vCPUs (AMD EPYC).", "PBEsol+U single point, 6 runs (3 atoms, 49 k-points, spin-polarised): 4 to 7 s each on 4 vCPUs, summing to 34 s.", "PBEsol+U search for the lowest filling of the orbitals (3 atoms, 49 k-points, spin-polarised, light settings): 2 s on 4 vCPUs (AMD EPYC).", "Together these used 13 vCPU-minutes."]}}